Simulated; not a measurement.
{"formula": "CePdF6", "space_group": "P-31c", "property": "band gap", "method": {"name": "HSE06, without phonons or spin–orbit coupling", "program": "dft", "known_error": "In our one test on a magnet of a 4d or 5d metal HSE06's gap was about 2 eV wider than the measured one, and in 44 magnetic insulators of 3d metals it missed by 0.7 eV on average."}, "notes": ["Whether the gap is direct is judged in the zone of the magnetic cell, which is twice as large as the crystal's primitive cell and folds its bands.", "Excitations within a partly filled d shell can absorb light far below this gap.", "The remaining notes are on the crystal's structure and ground state.", "r²SCAN can choose the wrong magnetic order, or give one to a crystal that really has none."], "caution": "The crystal's structure or ground state is in some doubt; see the notes after the results.", "structure": {"cell": {"a": 5.286, "c": 10.519}, "sites": [["Ce", "2b", 0, 0, 0], ["Pd", "2c", "1/3", "2/3", 0.25], ["F", "12i", 0.0206, 0.3403, 0.1239]], "relaxed_in": "r²SCAN", "starting_structure": "a calculated one from the Alexandria database"}, "values": {"band_gap_eV": 2.9, "gap_type": "direct", "least_direct_gap_eV": 2.9}, "ground_state": {"method": "r²SCAN", "program": "dft", "energy_above_hull_meV_per_atom": 53, "band_gap_eV": 1.23, "magnetic_order": "antiferromagnetic", "kind_of_order_is_decided_in_this_method": false}, "notes_on_the_results": {"notes": ["The remaining notes are on the crystal's structure and ground state.", "The magnetic order is undecided, since the lowest states are too close to rank with confidence.", "The gap depends on the order: in r²SCAN and on the same k-points, another state, with a net moment of 2.0 μB per formula unit, has a gap that is 0.05 eV narrower."]}, "run_times": {"this_property": ["HSE06 single point with band energies (32 atoms, 16 k-points, bands at 5 k-points, spin-polarised): 8.6 min on 16 vCPUs (AMD EPYC)."]}}